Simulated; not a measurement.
{"formula": "Ag2Au4Zn9", "space_group": "P-3m1", "property": "Mössbauer parameters", "of": {"nucleus": "197Au"}, "method": {"name": "r²SCAN", "program": "dft", "known_error": "Those of linear gold(I) were 11 to 38% too small, and those of square-planar gold(III) up to 1.9 mm/s off, most of all where the measured one is near zero."}, "notes": ["Spin–orbit coupling is left out, which can move the gradients at and beside Au. In our tests it moved some heavy elements' by next to nothing, and Bi's in Bi₂Se₃ by over half.", "The line was fitted to shifts from −1.47 to +2.45 mm/s, so one outside that range may be further off."], "values": {"sites": {"Au1": {"isomer_shift_mm_per_s": null, "quadrupole_splitting_mm_per_s": 1.07, "Vzz_1e21_V_per_m2": 10.1, "asymmetry": 0, "Vzz_axis": "along c (towards a neighbouring Zn)"}, "Au2": {"isomer_shift_mm_per_s": null, "quadrupole_splitting_mm_per_s": 0.45, "Vzz_1e21_V_per_m2": 4.22, "asymmetry": 0, "Vzz_axis": "along c (towards a neighbouring Zn)"}}}, "structure": {"cell": {"a": 4.412, "c": 13.962}, "sites": [["Ag", "2d", "1/3", "2/3", 0.2557], ["Au", "2d", "1/3", "2/3", 0.6332], ["Au", "2d", "1/3", "2/3", 0.8681], ["Zn", "1a", 0, 0, 0], ["Zn", "2c", 0, 0, 0.1858], ["Zn", "2c", 0, 0, 0.3752], ["Zn", "2d", "1/3", "2/3", 0.0611], ["Zn", "2d", "1/3", "2/3", 0.4488]], "relaxed_in": "r²SCAN", "starting_structure": "a calculated one from the Alexandria database"}, "ground_state": {"method": "r²SCAN", "program": "dft", "energy_above_hull_meV_per_atom": 53, "magnetic_order": "none"}, "notes_on_the_results": {"notes": ["The parameters are for atoms at rest. Velocities are for the γ ray of 77.3 keV. The splitting has the sign of eQVzz, for the ground level's tabulated quadrupole moment Q of +547 mb (Stone, IAEA, INDC(NDS)-0833, 2021). A site's number counts its element's sites in the structure's order.", "At Au1 the isomer shift comes out as +2.78 mm/s.", "At Au2 the isomer shift comes out as +2.21 mm/s.", "By Löwdin's projections in the DFT code, Au1's d orbitals hold 9.77 electrons, and dxy + dx²−y² − (dxz + dyz)/2 − dz² is −0.01, with z along the axis of Vzz; Au2's d orbitals hold 9.77 electrons, and dxy + dx²−y² − (dxz + dyz)/2 − dz² is −0.01, with z along the axis of Vzz. These counts move charge from anions to cations, so they compare only between sites with like neighbours, and to about 0.03 electron. A positive imbalance makes Vzz more positive, but uneven p orbitals, which aren't counted, often outweigh it.", "The isomer shift is against a source in Pt, from the density at the nucleus by a straight line that is fitted to the measured shifts of 12 sites. It misses those by nearly a fifth of their range, so the shift isn't given as a value."]}, "run_times": {"this_property": ["r²SCAN single point with electric field gradients (15 atoms, 972 k-points): 90 s on 4 vCPUs (Intel Xeon).", "r²SCAN single point with electric field gradients on a coarser k-mesh as a check (15 atoms, 484 k-points): 23 s on 4 vCPUs (Intel Xeon).", "r²SCAN single point (15 atoms, 484 k-points): 28 s on 16 vCPUs (Intel Xeon).", "Together these used 15 vCPU-minutes."]}}